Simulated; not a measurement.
{"formula": "Ni3Pd2Cu", "space_group": "C2/m", "property": "Bader charges", "method": {"name": "r²SCAN, with Bader's analysis of the density", "program": "our DFT code", "known_error": "In our tests on over 100 crystals, our DFT code's and VASP's mean charges of an element differed by 0.01 e in the median, and by about 0.3 e at most, in perchlorates, where our DFT code's match a calculation with all the electrons."}, "notes": ["A Bader charge is not an oxidation state: in a salt it's usually smaller, and in an alloy it also counts how the atoms share the space.", "Our own script averages the atoms' charges, and gives any maximum of the density on a bond between two like atoms of a non-metal or metalloid to those atoms.", "Electrons between the atoms, as in an electride, count as an atom's unless the density has a maximum there.", "The remaining notes are on the crystal's structure and ground state.", "r²SCAN can give a metal moments that are too large, or that the real one lacks, and can choose the wrong order."], "values": {"mean_charges_e": {"Ni": 0.11, "Pd": -0.26, "Cu": 0.19}, "mean_basin_volumes_Å3": {"Ni": 10.8, "Pd": 15.1, "Cu": 11.1}}, "structure": {"cell": {"a": 11.078, "b": 3.673, "c": 8.134, "beta": 117.04}, "sites": [["Ni", "4i", 0.0475, 0, 0.3917], ["Ni", "4i", 0.2857, 0, 0.6072], ["Ni", "4i", 0.3805, 0, 0.3926], ["Pd", "4i", 0.2076, 0, 0.8582], ["Pd", "4i", 0.4685, 0, 0.1411], ["Cu", "4i", 0.1293, 0, 0.139]], "relaxed_in": "r²SCAN", "starting_structure": "a calculated one from the Alexandria database"}, "ground_state": {"method": "r²SCAN", "program": "our DFT code", "energy_above_hull_meV_per_atom": 56, "magnetic_order": "ferromagnetic"}, "run_times": {"this_property": ["Our DFT code, r²SCAN single point with Bader charges (12 atoms, 784 k-points, spin-polarised): 99 s on 16 vCPUs (AMD EPYC)."]}}